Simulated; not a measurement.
{"formula": "Rb3Pm3ZrS8", "space_group": "R-3m", "property": "relaxed structure and formation energy", "method": {"name": "r²SCAN+rVV10", "program": "our DFT code"}, "notes": ["A learned potential took the relaxation's first steps, and DFT finished it. No distortion of lower symmetry was looked for, except any that an order of spins or orbitals brings, so the crystal may be unstable against one.", "The hull is built from a list of measured and predicted phases of these elements, in the same method. Most of those were relaxed by a learned potential and then loosely by DFT, which in a few left the potential's cell as it was.", "The density takes Pm's mass number as 145.", "A label such as S1 counts that element's sites, in the structure's order.", "Our list of phases has no other structure of this formula, so none was compared.", "Pm is calculated as trivalent, with its 4f electrons held in the core, so their moment and levels are left out. Its PAW file is pslibrary's, regenerated with an added f projector that was set by agreement with VASP.", "Holding 4f in the core leaves false steps in formation energy from one lanthanide to the next. The energy above the hull mostly cancels these steps. A frozen 4f shell overstates the lanthanides' contraction. In our r²SCAN tests against measured cells, insulators' volumes were typically 2% too large with Pr or Nd and 1 to 2% too small with Dy to Tm, against 0.5% too large with Y, La or Lu.", "Promethium has no stable isotope, so this crystal is radioactive.", "The gap in r²SCAN+rVV10 is usually too narrow, but the 4f levels that are left out, above all Pr's and Tb's, can really lie inside a wide gap, and make the real one narrower still."], "structure": {"cell": {"a": 8.103, "c": 23.223}, "sites": [["Rb", "9d", 0.5, 0, 0.5], ["Pm", "9e", 0.5, 0, 0], ["Zr", "3a", 0, 0, 0], ["S", "6c", 0, 0, 0.2671], ["S", "18h", 0.1547, 0.8453, 0.0625]], "relaxed_in": "r²SCAN+rVV10", "before_relaxation": {"source": "a calculated one from the Alexandria database", "space_group": "R-3m", "cell": {"a": 8.155, "c": 23.551}, "sites": [["Rb", "9d", 0.5, 0, 0.5], ["Pm", "9e", 0.5, 0, 0], ["Zr", "3a", 0, 0, 0], ["S", "6c", 0, 0, 0.2679], ["S", "18h", 0.155, 0.845, 0.0618]]}}, "values": {"formation_energy_eV_per_atom": -2.072, "energy_above_hull_meV_per_atom": 18, "band_gap_eV": 2.14, "gap_is_direct": true, "least_direct_gap_eV": 2.14, "density_g_per_cm3": 3.92, "volume_Å3_per_atom": 29.34, "magnetic_order_without_4f_moments": "none", "dimensions_of_bonding": 3, "is_polar": false, "nearest_neighbours_Å": {"Zr–S": 2.61, "Pm–S": 2.8, "Rb–S": 3.3}, "neighbours": {"Rb": "6 S (2 at 3.30 and 4 at 3.31 Å)", "Pm": "6 S (2 at 2.80 and 4 at 2.83 Å) [PmS₆ octahedron, angles 80 to 100°]", "Zr": "6 S at 2.61 Å [ZrS₆ octahedron]", "S1": "3 Pm at 2.80 Å and 3 Rb at 3.30 Å", "S2": "1 Zr at 2.61 Å, 2 Pm at 2.83 Å and 2 Rb at 3.31 Å"}, "lowest_mixture_of_other_formulas": [{"formula": "RbPmS2", "space_group": "R-3m", "share_of_atoms": 0.533, "formation_energy_eV_per_atom": -2.145, "structure_is_by_analogy": true}, {"formula": "Pm2ZrS5", "space_group": "Pnma", "share_of_atoms": 0.267, "formation_energy_eV_per_atom": -2.248, "structure_is_by_analogy": true}, {"formula": "Rb2ZrS3", "space_group": "C2/c", "share_of_atoms": 0.2, "formation_energy_eV_per_atom": -1.735, "structure_is_from": "Alexandria"}], "energy_above_that_mixture_meV_per_atom": 18}, "notes_on_the_results": {"notes": ["Through its 6 S, Pm shares edges with 4 Pm and 2 Zr. Through its 6 S, Zr shares edges with 6 Pm. That count leaves out Rb.", "The formation energy is relative to bcc Rb, double hcp Pm, ω-Zr (lower in r²SCAN+rVV10 than its usual form) and orthorhombic S₈.", "No moments survive from a start with parallel spins.", "The band gap is direct, at Γ."], "on_the_method": {"known_error": "On compounds with a large volume per atom in our tests, it missed measured formation enthalpies by 0.06 eV per atom and volumes by 1.7% on average. Its competing phases and elements may have used any of our builds. Put on one zero, their energies agreed within 0.13 meV per atom in nine of ten, but about one magnetic run in fifty ended in another state."}}, "run_times": {"relaxation_and_ground_state": ["The learned potential PET-OMat, first guess at the structure, which DFT may not use (15 atoms): 7 s on 4 vCPUs (AMD EPYC).", "Our DFT code, r²SCAN+rVV10 single point, 2 runs (15 atoms): 23 s (25 k-points, spin-polarised) and 25 s (108 k-points) on 4 vCPUs (Intel Xeon).", "Our DFT code, r²SCAN+rVV10 relaxation (15 atoms, 25 k-points, 4 steps): 10 s on 16 vCPUs (Intel Xeon).", "Our DFT code, r²SCAN+rVV10 single point with band energies (15 atoms, 25 k-points, bands at 35 k-points): 5 s on 16 vCPUs (AMD EPYC).", "Our DFT code, r²SCAN+rVV10 single point with band energies (15 atoms, 25 k-points, bands at 3 k-points): 16 s on 4 vCPUs (Intel Xeon).", "Together these used 8.7 vCPU-minutes."]}}